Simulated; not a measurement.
{"formula": "Tb3GaO6", "space_group": "Cmc2_1", "property": "Pockels effect", "method": {"name": "r²SCAN perturbation theory for χ⁽²⁾, the Raman tensors, the Born charges and the vibrations at Γ, in a clamped cell at 0 K and at low optical frequency", "program": "Our DFT code, with our own scripts for combining those by Veithen, Gonze and Ghosez's formula", "known_error": "In our tests on ten bulk crystals with gaps over 1.5 eV in r²SCAN, a main entry was typically 16% from the measured one and 0.6 to 1.3 times it, but three or four times off against films of AlN and GaN, and other entries were rougher."}, "notes": ["r is in Voigt's notation, with x, y and z along a, b and c. Symmetry gives the entries that aren't listed, and all change sign in the inverted crystal.", "Each largest value is over all polarisations of the light and directions of the field. The field's sense, which isn't given, is the one that makes r positive, and its parts' signs follow that.", "A field E changes the refractive index n by −n³rE/2.", "The tests that give the known error had no compound of Tb.", "The remaining notes are on the crystal's structure and ground state.", "Tb is calculated as trivalent, with its 4f electrons held in the core, so their moment and levels are left out. Its PAW file is pslibrary's, regenerated with an added f projector that was set by agreement with VASP.", "Tb's filled 4f level can really lie above the anions' bands, and narrow the gap greatly.", "The gap in r²SCAN is usually too narrow, unless a real 4f level lies inside it."], "values": {"largest_r_pm_per_V": 1.93, "largest_n3r_pm_per_V": 15.4, "largest_n3r_over_the_permittivity_along_the_field_pm_per_V": 1.16, "of_the_largest_r": {"light_polarised": "along c", "field": "along c", "electrons_part_pm_per_V": 0.47, "ions_part_pm_per_V": 1.46, "clamped_permittivity_along_the_field": 13.3, "vibrations_that_give_most": [{"frequency_cm-1": 174, "part_pm_per_V": 1.01, "kinetic_energy": "55% on O, 26% on Ga and 18% on Tb"}, {"frequency_cm-1": 355, "part_pm_per_V": 0.47, "kinetic_energy": "87% on O"}, {"frequency_cm-1": 418, "part_pm_per_V": 0.39, "kinetic_energy": "98% on O"}]}, "r_pm_per_V": {"r33": 1.93, "r23": -1.06, "r51": -1.01, "r13": -0.83, "r42": -0.69}, "electrons_parts_pm_per_V": {"r33": 0.47, "r23": -0.24, "r51": -0.3, "r13": -0.31, "r42": -0.23}, "ions_parts_pm_per_V": {"r33": 1.46, "r23": -0.83, "r51": -0.71, "r13": -0.52, "r42": -0.46}, "refractive_indices_for_light_polarised": {"along a": 1.967, "along b": 1.962, "along c": 1.999}}, "structure": {"cell": {"a": 8.885, "b": 11.135, "c": 5.429}, "sites": [["Tb", "4a", 0, 0.1026, 0], ["Tb", "8b", 0.1929, 0.3946, 0.0473], ["Ga", "4a", 0, 0.3071, 0.5786], ["O", "4a", 0, 0.2841, 0.2439], ["O", "4a", 0, 0.4606, 0.7187], ["O", "8b", 0.1573, 0.237, 0.7549], ["O", "8b", 0.1601, 0.0158, 0.2747]], "relaxed_in": "r²SCAN", "starting_structure": "a measured one from the Crystallography Open Database"}, "ground_state": {"method": "r²SCAN", "program": "our DFT code", "energy_above_hull_meV_per_atom": 0, "magnetic_order_without_4f_moments": "none"}, "notes_on_the_results": {"notes": ["The electrons' response keeps r²SCAN's own gap, which is about 4.3 eV on its k-mesh, though a mesh can miss the band edges. The cell is clamped, as above its acoustic resonances, so the part that a piezoelectric strain adds is left out.", "The product n³r is largest for about the same light and field as r.", "The ratio of n³r to the clamped permittivity along the field is largest for about the same light and field as r."]}, "run_times": {"this_property": ["Our DFT code, r²SCAN DFPT Raman tensors and χ⁽²⁾ with their ground state (20 atoms, 3×3×3 k-mesh, 96-point k-mesh for the field's response in a reduced basis): 11 min on 16 vCPUs (AMD EPYC).", "Our DFT code, r²SCAN DFPT Γ-point phonons, permittivity and Born charges with their ground state (20 atoms, 48 k-points, 96-point k-mesh for the field's response in a reduced basis): 1.7 min on one H100 GPU.", "Together these used 2.9 vCPU-hours and 1.7 min of an H100."]}}